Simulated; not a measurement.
{"formula": "BaGd2CuO5", "space_group": "Pnma", "property": "the electronic and static permittivities, Born charges and optical vibrations at Γ", "method": {"name": "the dielectric response, starting from the crystal as relaxed in HSEsol", "program": "our DFT code", "run_in": "HSEsol", "as_run": ["Our DFT code calculated the response to a field and the vibrations at Γ by perturbation theory in HSEsol, for the relaxed crystal, in its magnetic order. The force constants come from a coarser k-mesh than usual, on which soft polar vibrations come out too soft."], "by_quantity": ["birefringence: HSEsol, of the electrons alone, at long wavelengths; in size", "refractive index: HSEsol, of the electrons alone, at long wavelengths"], "in_general": "Perturbation theory gives the electronic permittivity and, except in most magnets, the Born charges. Where it can't take the ground state's functional, another stands in. Harmonic vibrations give the ions' part. Against measurements, r²SCAN's electronic permittivity was typically 5% off (HSE06's 2%), at worst 31% high or 66% low, and the top frequency 3%. Across 120 crystals, r²SCAN's static permittivity was typically 4% off below 20, and 21% above. Our DFT code gives the electrons' response and force constants. A repeat uses VASP. Our own scripts take slopes where runs give only forces or Berry phases, impose symmetry and sum rules, find the modes, and apply Gonze and Lee's formulas."}, "caution": "Some of these results are doubtful; see the notes after them.", "structure": {"cell": {"a": 12.174, "b": 5.66, "c": 7.16}, "sites": [["Ba", "4c", 0.0945, 0.25, 0.0689], ["Gd", "4c", 0.2114, 0.25, 0.6143], ["Gd", "4c", 0.4259, 0.25, 0.8949], ["Cu", "4c", 0.34, 0.25, 0.2854], ["O", "4c", 0.4014, 0.25, 0.5762], ["O", "8d", 0.0674, 0.5098, 0.6674], ["O", "8d", 0.2276, 0.0072, 0.3514]], "relaxed_in": "HSEsol", "starting_structure": "a calculated one from the Materials Project"}, "values": {"electronic_permittivity": 4.39, "static_permittivity": 18.9, "refractive_index": 2.095, "birefringence": 0.063, "lowest_optical_vibration_at_Γ_in_cm⁻¹": 60, "highest_vibration_at_Γ_without_the_longitudinal_shift_in_cm⁻¹": 620, "highest_vibration_at_Γ_with_the_longitudinal_shift_in_cm⁻¹": 625}, "notes_on_the_results": {"notes": ["Our DFT code calculated the response to a field and the vibrations at Γ by perturbation theory in HSEsol, for the relaxed crystal, in its magnetic order. The force constants come from a coarser k-mesh than usual, on which soft polar vibrations come out too soft.", "Electronic permittivity ε∞, with the ions held: 4.51 along a, 4.42 along b and 4.24 along c, with a mean of 4.39. Well below the gap and above the vibrations, the mean gives a refractive index of 2.095, and the birefringence is 0.063.", "Born charges in e, as means over directions, with their range over an element's sites: Ba +2.80, Gd +3.79 to +4.03, Cu +1.77, O −2.63 to −2.41.", "Static permittivity, with the ions free and the cell held: 17.3 along a, 19.2 along b and 20.1 along c, with a mean of 18.9. Of the 14.5 that the ions add to the mean, 1.87 comes from the vibration at 268 cm⁻¹ (kinetic energy 60% O, 25% Gd and 13% Cu), 1.62 from that at 87 cm⁻¹ (78% Ba and 13% Gd) and 1.55 from that at 205 cm⁻¹ (46% O, 29% Cu and 25% Gd). The polar vibrations' mean frequency, weighted by what each adds and taken over inverse squares, is 147 cm⁻¹.", "Optical vibrations at Γ, without the longitudinal shift, run from 60 to 620 cm⁻¹, and number 105. The lowest one's kinetic energy is 68% Ba and 26% Gd, and the highest one's 100% O. With the field that a long polar wave brings, the highest frequency in any direction is 625 cm⁻¹."]}, "run_times": {"this_calculation": ["Our DFT code, HSEsol DFPT Γ-point phonons with their ground state (36 atoms, 8 k-points, spin-polarised): 4.0 h on 32 vCPUs (Intel Xeon).", "Our DFT code, HSEsol single point (36 atoms, 12 k-points, spin-polarised): 12 min on 16 vCPUs (Intel Xeon).", "Our DFT code, HSEsol DFPT permittivity and Born charges with their ground state (36 atoms, 12 k-points, spin-polarised): 36 min on 32 vCPUs (Intel Xeon).", "Together these used 152 vCPU-hours."]}}